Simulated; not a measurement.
{"formula": "Cs2TiI5Br", "space_group": "I4mm", "property": "Bader charges", "method": {"name": "r²SCAN+rVV10, with Bader's analysis of the density", "program": "our DFT code", "known_error": "In our tests on over 100 crystals, our DFT code's and VASP's mean charges of an element differed by 0.01 e in the median, and by about 0.3 e at most, in perchlorates, where our DFT code's match a calculation with all the electrons."}, "notes": ["A Bader charge is not an oxidation state: in a salt it's usually smaller, and in an alloy it also counts how the atoms share the space.", "Our own script averages the atoms' charges, and gives any maximum of the density on a bond between two like atoms of a non-metal or metalloid to those atoms.", "The values leave out spin–orbit coupling.", "The remaining notes are on the crystal's structure and ground state.", "With spin–orbit coupling a gap in r²SCAN+rVV10 is usually too narrow, so it needn't be nearer the real one than the gap without."], "caution": "The crystal's structure or ground state is in some doubt; see the notes after the results.", "structure": {"cell": {"a": 8.033, "c": 11.206}, "sites": [["Cs", "4b", 0, 0.5, 0], ["Ti", "2a", 0, 0, 0.2446], ["I", "2a", 0, 0, 0.4915], ["I", "8c", 0.2434, 0.2434, 0.2499], ["Br", "2a", 0, 0, 0.0226]], "relaxed_in": "r²SCAN+rVV10", "starting_structure": "a calculated one from the Alexandria database"}, "values": {"mean_charges_e": {"Cs": 0.84, "Ti": 1.79, "I": -0.57, "Br": -0.62}, "mean_basin_volumes_Å3": {"Cs": 38.5, "Ti": 10.2, "I": 46.9, "Br": 39.5}}, "ground_state": {"method": "r²SCAN+rVV10", "program": "our DFT code", "energy_above_hull_meV_per_atom": 4, "magnetic_order": "none"}, "notes_on_the_results": {"notes": ["The remaining notes are on the crystal's structure and ground state.", "At its size, the gap in r²SCAN+rVV10 is typically 20 to 40% too narrow, by our tests, and can be under half the real one."]}, "run_times": {"this_property": ["Our DFT code, r²SCAN+rVV10 single point with Bader charges (9 atoms, 5×5×5 k-mesh): 58 s on 4 vCPUs (Intel Xeon)."]}}